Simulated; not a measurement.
{"formula": "Ni4AmO8", "space_group": "C2/m", "property": "effective masses", "method": {"name": "r²SCAN+U without spin–orbit coupling or phonons, as the bare bands' conductivity masses, averaged over each edge's carriers at 300 K", "program": "The DFT code and BoltzTraP2 26.3.1", "known_error": "We have no test on magnets or on f bands, whose masses depend strongly on the functional and the U."}, "notes": ["A carrier's mass is the harmonic mean over directions.", "The distance to the next band is the least at one k-point, among the states within 0.1 eV of the edge.", "A density-of-states mass is that of one band with both spins which would hold as many carriers.", "The moments are held in their order, which a real crystal may have lost at 300 K. Another order, even of nearly the same energy, can halve or double a heavy mass.", "These masses can depend strongly on the U, and with the same U two codes differed by a quarter in one of our tests. Real carriers in such a crystal may hop as small polarons, which are left out.", "In reality an actinide's 5f bands are much changed by spin–orbit coupling and by correlation, which are left out, so the figures for any edge that is made of them are only a rough guide.", "Coordinates of k are in the reciprocal axes of the conventional cell.", "The remaining notes are on the crystal's structure and ground state.", "Nearly all the compounds of Am from which the hull is built are copies of like elements' compounds, so a missing competing phase is likelier than usual.", "A partly filled 5f shell has several states in r²SCAN, and a calculation can end in one that is up to 0.1 eV per atom above the lowest, with another gap and another ranking of the magnetic orders. In our tests against measurement, r²SCAN bound trivalent americium too weakly, by about 0.8 eV for each Am atom, and tetravalent by 0.4. So it can make americium divalent where it really isn't.", "The ground state's moments on americium are the spins alone, without the orbital moments that spin–orbit coupling brings. In trivalent americium, the usual kind, the orbital moment cancels the spin, so americium may really have no moment.", "r²SCAN puts the filled 5f levels of americium too high and the empty ones too low, so the real gap may be much wider than r²SCAN's, as it was by 1.5 to 2 eV in our tests of three dioxides.", "r²SCAN+U can choose the wrong magnetic order, or give one to a crystal that really has none.", "With a U, an order of the d orbitals can distort a crystal far more than it really does."], "caution": "Some of these results are doubtful; see the notes after them.", "structure": {"cell": {"a": 10.042, "b": 5.683, "c": 6.255, "beta": 120.72}, "sites": [["Ni", "2a", 0, 0, 0], ["Ni", "2b", 0, 0.5, 0], ["Ni", "4e", 0.25, 0.25, 0], ["Am", "2c", 0, 0, 0.5], ["O", "4i", 0.2173, 0, 0.1696], ["O", "4i", 0.2608, 0, 0.8089], ["O", "8j", 0.0083, 0.2322, 0.7949]], "relaxed_in": "r²SCAN+U (U = 2.4 eV on Ni)", "starting_structure": "a guess, made by putting other elements into another crystal's structure, with its cell estimated from like compounds, by learned potentials and a fit to DFT's volumes"}, "values": {"electron_mass_mₑ": 2.8, "electron_masses_by_direction_mₑ": {"at 5° from the normal to the ab plane": 2.5, "along b": 2.8, "at 5° from a": 3.0}, "electron_density_of_states_mass_mₑ": 2.3, "effective_density_of_conduction_states_at_300_K_per_cm3": 9e+19, "conduction_bottom_at": "near k = (0.91, 0, −0.52)", "distance_to_the_next_conduction_band_of_its_spin_eV": 0.18, "distance_to_the_conduction_bottom_of_the_other_spin_eV": 0.5, "hole_mass_mₑ": 2.5, "hole_masses_by_direction_mₑ": {"at 3° from a": 1.7, "along b": 2.7, "at 3° from the normal to the ab plane": 4.8}, "hole_density_of_states_mass_mₑ": 1.6, "effective_density_of_valence_states_at_300_K_per_cm3": 5.3e+19, "valence_top_at": "zone-boundary point k = (0, 0, 0.5)", "distance_to_the_next_valence_band_of_its_spin_eV": 0.08, "distance_to_the_valence_top_of_the_other_spin_eV": 1.15}, "ground_state": {"method": "r²SCAN+U", "program": "dft", "energy_above_hull_meV_per_atom": 122, "magnetic_order": "ferromagnetic", "kind_of_order_is_decided_in_this_method": false}, "notes_on_the_results": {"notes": ["HSE06 puts the conduction bottom at zone-boundary point k = (1, 0, −0.5), so the electrons' masses may differ from these.", "HSE06 puts the valence top at Γ, so the holes' masses may differ from these.", "The gap of these bands, 0.31 eV, is well under HSE06's, 1.57, so their edges may be other states than the real ones, or have other shapes.", "The real crystal may be a metal, without these band edges.", "The remaining notes are on the crystal's structure and ground state.", "The crystal's relaxation began in space group R-3m with 13 atoms in the primitive cell, and didn't keep that symmetry.", "The magnetic order is undecided, since the lowest states are too close to rank with confidence.", "The gap depends on the order: in r²SCAN+U and on the same k-points, another state, with a net moment of 5.0 μB per formula unit, has a gap that is 0.11 eV wider."]}, "run_times": {"this_property": ["r²SCAN+U single point with band energies, 6 runs (13 atoms, 280 k-points, spin-polarised): from 18 s (bands at 1 k-point) to 76 s (bands at 320 k-points) on 16 vCPUs, summing to 4.5 min.", "BoltzTraP2, band interpolation and Boltzmann transport (13 atoms, 6 bands, 518 irreducible k-points): 8 s on 4 vCPUs (AMD EPYC).", "Together these used 72 vCPU-minutes."]}}